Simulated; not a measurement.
{"film": "amorphous In–Ga–Zn oxide (In:Ga:Zn = 1:4:1)", "defect": "one added H", "method": "Plane-wave PAW DFT in VASP 6.6.1, with the potentials In_d, Ga_d_GW, Zn, O and H, at 450 eV, in a periodic amorphous cell of about 72 metal atoms, made self-consistent at the one k-point (¼, ¼, ¼). Each run begins with a rough one in PBEsol, which in a charged cell gives a BRMIX warning, as it starts from neutral atoms. Every run is a single point at a structure that r²SCAN relaxed in our DFT code, in a cell that a learned potential had quenched. A defect's structure is a minimum from a search about one site. It needn't be the lowest there, nor its charge the stable one. The cell has one defect for about 100 O, and a uniform background cancels any charge. Its O are matched to the perfect film's by the least movement, which also names any vacant site, and a distance from the defect is from the nearest of that site and its H. r²SCAN and LAK are meta-GGAs, and HSE06 is a screened hybrid. A shift is a core electron's binding energy, as XPS sees it, less its element's mean in the perfect cell. An initial-state shift has no hole, and is that of the depth of r²SCAN's 1s level, for the metals too. A shift with the hole comes from the cost in total energy of taking an electron from one atom's O 1s, In 3d, Ga 2p or Zn 2p shell and out of the cell, while the valence electrons relax, without spin, and the atoms and the other core electrons are held. That cost less the 1s level's depth is set against its mean over eight O, or two atoms of that metal, drawn at random from the perfect cell, and the difference is added to the initial-state shift. A defect's cell is aligned with the perfect one on the levels of the half of the atoms that lie furthest from the defect. The atoms described are any hydroxyl's O, the nearest metal to any H on metal and, where electrons are trapped, the nearby metal or pair of metals whose spheres gain most s electrons in r²SCAN. Beside an H, those must also match the metals that hold the electrons in our DFT code. If that leaves no O or no metal, the most changed one is added, which is that within 4 Å whose 1s level the defect moves most, up or down. In, Ga and Zn count as bonded to O within 2.65, 2.35 and 2.5 Å, and to H within 2.45, 2.2 and 2.25, and H to O within 1.3.", "film's_making": "The film is modelled by 8 cubic, periodic and stoichiometric cells of 174 atoms, with no surface and no hydrogen of their own. A learned potential cooled each from a melt, at 10 K/ps from 1,900 to 700 K, at no pressure. r²SCAN relaxed the cells to zero pressure, though a cube keeps a shear stress of about 1 GPa, and aged them: it put a vacancy (neutral, and +2) or a proton at each O, or a hydride beside each metal atom, relaxed, undid that and relaxed again, and kept any form that was over 0.04 eV lower with no O–O or metal–metal bond. A wider search can still find lower ones. A sputtered or ALD film isn't made so, and its structure may differ.", "known_errors": "An initial-state shift can have the wrong sign beside a defect: in our first 450 or so defects, r²SCAN's hole added 0.4 to 1.0 eV at a hydroxyl, and took 0.3 to 1.0 eV from a metal with trapped electrons, 0.2 ± 0.1 from a hydride's metal and 0.1 ± 0.2 from an O beside a vacancy. Beside a charged defect that was alone, with no free carriers, the shifts would be roughly 0.2 eV higher for each positive charge and lower for each negative one, which can be 100% of them, and that isn't added. The few drawn atoms leave the zero of the shifts with a hole unsure by about 0.04 eV, or 8% of a shift of 0.5 eV. In five defects' cells, a cutoff of 600 eV or four k-points moved r²SCAN's shifts by at most 0.01 eV, or 2% of their mean size. Between gases, such shifts were within about 5% of those of PySCF with all electrons, though each metal had only two or three gases. No larger cell was tried, and no second code has repeated a film.", "lab_check": "Against hydroxyls' measured O 1s shifts in eight crystalline hydroxides and oxyhydroxides, r²SCAN's were 14% (0.16 eV) off on average, mostly too small, which passes our bar of 25%. LAK's and HSE06's were 12% off. In amorphous InGaZnO₄, ZnGa₂O₄ and ZnAl₂O₄, seven separations of O 1s from a metal's line, less the same in that metal's own oxide, were 92% (0.23 eV) off in r²SCAN, which misses that bar, though the sources themselves scatter by 0.1 to 0.3 eV. The shifts of metal–metal bonds in GaSe and InSe had the right sign and were 33% too small, but are too few for a test. No shift at a vacancy or a hydride was checked.", "series": "XPS shifts: added H atoms in amorphous In–Ga–Zn oxide (In:Ga:Zn = 1:4:1)", "cell": {"name": "cell 5, site 136", "atoms_with_no_defect": "In12 Ga48 Zn12 O102", "side_Å": 12.86, "film's_density_g/cm³": 5.53}, "charge": "−1", "hydrogen_is": "a hydroxyl", "atoms_within_4_Å_of_the_defect_or_described_below,_by_their_numbers_in_this_cell,_xyz_in_Å": "H 174: 0.00 0.00 0.00; O 137: 0.38 0.87 0.19; O 106: -0.19 -1.20 1.98; O 136: -1.26 -1.88 -0.64; In 1: 1.32 0.33 2.00; O 123: -1.43 1.00 -1.70; Ga 57: -1.23 2.18 -0.04; O 93: -2.04 0.92 1.28; Ga 41: -1.54 -0.80 -2.11; In 9: 0.95 1.46 -2.14; In 11: -2.16 -1.23 1.19; O 139: 3.01 -0.13 0.95; O 155: 0.29 3.08 -0.95; Ga 54: 2.27 -0.73 -2.25; O 111: -0.26 -1.43 -3.26; O 148: 2.46 -2.30 -1.25; Ga 12: -1.42 1.36 3.01; O 91: 0.36 1.91 3.02; Ga 14: 0.34 -2.96 2.22; Zn 68: 3.09 -2.06 0.57; Ga 27: -0.90 -3.71 -0.87", "about_this_form": ["Its H is bonded as at charge +1, and metals nearby trap the two further electrons. Except in Ga-rich films with no In, such forms nearly always lie over their site's form at +1 in HSE06, even with the Fermi level at the conduction edge.", "The film doesn't go back once this defect is undone, so its changes include a lasting rearrangement."], "atoms": [{"line": "O 1s of atom 137", "is": "a hydroxyl's O", "neighbours_(and_how_many_O_each_metal_has)": "Ga at 2.08 Å (6 O), In at 2.11 Å (5 O), In at 2.46 Å (5 O); H at 0.969 Å", "from_the_defect_Å": 0.97, "in_the_perfect_film": "Ga at 1.84 Å (4 O), In at 2.09 Å (5 O), In at 2.27 Å (5 O)", "moved_from_there_Å": 1.27, "initial-state_shift_in_r²SCAN_eV": 0.34, "of_which_the_change_from_the_perfect_film_eV": 0.47, "shift_with_the_hole_eV": {"r²SCAN": 0.9, "LAK": 1.01, "HSE06": 0.9}}, {"line": "Ga 2p of atom 54", "is": "a metal with a share of the trapped electrons", "neighbours": "O at 1.87, 1.93 and 2.01 Å; nearest metal In at 2.56 Å", "from_the_defect_Å": 3.28, "in_the_perfect_film": "O at 1.78, 1.84, 1.86 and 1.87 Å; nearest metal In at 2.97 Å", "moved_from_there_Å": 1.65, "s_electrons_gained_in_r²SCAN": 0.13, "initial-state_shift_in_r²SCAN_eV": 0.04, "of_which_the_change_from_the_perfect_film_eV": 0.15, "shift_with_the_hole_eV": {"r²SCAN": -0.42, "LAK": -0.45, "HSE06": -0.46}}, {"line": "In 3d of atom 9", "is": "a metal with a share of the trapped electrons", "neighbours": "O at 2.11, 2.17, 2.24, 2.46 and 2.46 Å; nearest metal Ga at 2.56 Å", "from_the_defect_Å": 2.75, "in_the_perfect_film": "O at 2.08, 2.09, 2.14, 2.24 and 2.29 Å; nearest metal Ga at 3.12 Å", "moved_from_there_Å": 0.26, "s_electrons_gained_in_r²SCAN": 0.11, "initial-state_shift_in_r²SCAN_eV": -0.01, "of_which_the_change_from_the_perfect_film_eV": -0.23, "shift_with_the_hole_eV": {"r²SCAN": -0.4, "LAK": -0.43, "HSE06": -0.45}}], "other_atoms_within_4_Å": {"columns": "the atom (and its neighbours), its distance from the defect in Å, its initial-state shift in r²SCAN, and the change in that from the perfect film, in eV", "rows": ["O 106 (In2GaZn) 2.32 -0.28 -0.12", "O 136 (InGa2) 2.35 0.20 0.23", "In 1 (5 O) 2.42 0.01 -0.51", "O 123 (InGa2Zn) 2.44 0.18 -0.16", "Ga 57 (6 O, was 5 O) 2.50 0.51 -0.10", "O 93 (InGa2) 2.58 0.00 -0.38", "Ga 41 (4 O) 2.73 0.09 0.15", "In 11 (5 O) 2.76 0.02 -0.02", "O 139 (InGaZn, was InGa2) 3.16 -0.04 -0.24", "O 155 (InGa2) 3.23 -0.09 -0.45", "O 111 (Ga2Zn) 3.57 -0.21 0.39", "O 148 (Ga2Zn) 3.59 0.07 0.23", "Ga 12 (4 O) 3.60 0.24 -0.08", "O 91 (In2Ga) 3.60 0.32 -0.08", "Ga 14 (4 O) 3.72 0.34 0.09", "Zn 68 (4 O, was 5 O) 3.76 -0.18 -0.20", "Ga 27 (4 O) 3.91 -0.02 -0.01"]}, "initial-state_shifts_in_r²SCAN_of_the_cell's_101_O_other_than_a_hydroxyl's": {"mean_change_from_the_perfect_film_of_the_9_within_4_Å_eV": -0.06, "greatest_eV": {"here": 1.12, "at_the_same_sites_in_the_perfect_film": 1.21}, "number_over_+0.8_eV": {"here": 2, "at_the_same_sites_in_the_perfect_film": 3}}, "rough_addition_to_the_shifts_beside_the_defect_if_it_were_alone,_with_no_background_or_free_carriers,_as_a_point_charge_in_the_film's_calculated_static_permittivity_eV": -0.22, "mean_seconds_for_one_hole_on_16_vCPUs,_with_the_last_two_starting_from_r²SCAN's_orbitals": {"the start in PBEsol": 298, "r²SCAN": 440, "LAK": 487, "HSE06": 2668}, "run_times": ["r²SCAN ground state, with core levels and field gradients, in VASP, 2 runs (174 to 175 atoms): 490 to 625 s each on 16 vCPUs (Intel Xeon).", "single points with a core hole in r²SCAN, then LAK, then HSE06, in VASP, 3 runs (175 atoms): 3,506 to 4,295 s each on 16 vCPUs (AMD EPYC).", "LAK ground state, with core levels and field gradients, in VASP (175 atoms): 982 s on 16 vCPUs (AMD EPYC).", "HSE06 ground state, with core levels and field gradients, in VASP (175 atoms): 4,580 s on 16 vCPUs (AMD EPYC)."]}